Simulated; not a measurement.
{"formula": "TiMnRuSb", "space_group": "F-43m", "property": "piezoelectric response", "method": {"name": "r²SCAN, from the Berry phases and stresses of strained cells, the Born charges and the vibrations at Γ, at 0 K", "program": "dft", "known_error": "In our tests of r²SCAN on three crystals like wurtzite, d₃₃ was 2 to 20% from the measured one, and a soft crystal's coefficients, or those whose electrons' and atoms' parts largely cancel, can be much further off."}, "notes": ["The coefficients are the independent ones of one domain, in Voigt's notation, with x along a and y in the plane of a and b. e is for a held strain, and d for a free crystal. Both change sign in the inverted crystal.", "The values leave out spin–orbit coupling."], "caution": "The crystal's structure or ground state is in some doubt; see the notes after the results.", "structure": {"cell": {"a": 6.143}, "sites": [["Ti", "4a", 0, 0, 0], ["Mn", "4c", 0.25, 0.25, 0.25], ["Ru", "4d", 0.75, 0.75, 0.75], ["Sb", "4b", 0.5, 0.5, 0.5]], "relaxed_in": "r²SCAN", "starting_structure": "a calculated one from the Open Quantum Materials Database"}, "values": {"largest_longitudinal_e_C_per_m2": 0.24, "largest_longitudinal_d_pC_per_N": 1.1, "largest_shear_d_pC_per_N": 1.8, "size_of_hydrostatic_d_pC_per_N": 0.0, "largest_longitudinal_g_mV_m_per_N": 2.1, "largest_thickness_coupling_k2_percent": 0.0, "largest_shear_thickness_coupling_k2_percent": 0.1, "largest_clamped_film_e31f_C_per_m2": 0.24, "largest_harvesting_figure_GPa": 0.11, "e_C_per_m2": {"e14": -0.21}, "d_pC_per_N": {"d14": -1.8}, "elastic_constants_GPa": {"C11": 382, "C12": 137, "C44": 116}}, "ground_state": {"method": "r²SCAN", "program": "dft", "energy_above_hull_meV_per_atom": 204, "magnetic_order": "none"}, "notes_on_the_results": {"notes": ["The longitudinal e is largest in size along [111], at −0.24 C/m². Of that, −0.26 comes from the electrons with the atoms held, and +0.02 from the atoms' shifts.", "A plate's most nearly longitudinal thickness vibration has a coupling k² of under 0.1%, however the plate is cut. A shear thickness vibration's k² is up to 0.1%, with the normal along [110]. Its motion is along (x, y, z) = (0.00, 0.00, 1.00), with an e of 0.21 C/m² in size and a stiffness at zero field of 116 GPa. The static permittivity along that normal is 57.3.", "In a film that its substrate holds in the plane, the transverse coefficient e₃₁,f, which is the charge on its faces for a stretch in the plane, is up to 0.24 C/m² in size, with the film's normal along (x, y, z) = (0.42, 0.42, 0.80). With that normal, e₃₁,f is +0.24 C/m² for a stretch along (x, y, z) = (0.71, −0.71, 0.00), against +0.08 for one across that. Of the +0.24, +0.25 comes from the electrons with the atoms held, and −0.01 from the atoms' shifts. The harvesting figure e₃₁,f²/ε is up to 0.11 GPa, with the normal along (x, y, z) = (0.42, 0.42, 0.80), where the film's relative permittivity is 57.4.", "In size, the largest longitudinal d is 1.1 pC/N, along [111]. The largest voltage coefficient g of a plate with electrodes on its faces, which is d over the free crystal's permittivity, both along its normal, is 2.1 mV m/N, along [111]. The largest shear coefficient of any cut is 1.8 pC/N in size, with the field along [001], and the shear in the plane normal to the field. The crystal isn't polar, so an equal pressure on all sides gives no polarisation.", "The remaining notes are on the crystal's structure and ground state.", "In r²SCAN, a gap as narrow as this crystal's is often half the real one, or less."]}, "run_times": {"this_property": ["r²SCAN DFPT Γ-point phonons, permittivity and Born charges with their ground state (4 atoms, 7×7×7 k-mesh, further k-points of its own for the field's response): 55 s on 4 vCPUs (Intel Xeon).", "r²SCAN single point with Berry-phase polarisation, 3 runs (4 atoms, 11×11×11 k-mesh): 9 to 45 s each on 4 vCPUs (Intel Xeon), summing to 75 s.", "Together these used 8.7 vCPU-minutes."]}}